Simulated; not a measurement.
{"formula": "Li2AgCuBr4", "space_group": "Pmn2_1", "property": "relaxed structure and formation energy", "method": {"name": "r²SCAN+rVV10", "program": "dft"}, "notes": ["A learned potential took the relaxation's first steps, and DFT finished it. No distortion of lower symmetry was looked for, except any that an order of spins or orbitals brings, so the crystal may be unstable against one.", "The hull is built from a list of measured and predicted phases of these elements, in the same method. Most of those were relaxed by a learned potential and then loosely by DFT, which in a few left the potential's cell as it was.", "In our tests the cohesive energies of 22 transition metals missed by 0.4 eV per atom on average, and a compound carries its elements' errors in proportion.", "A label such as Br1 counts that element's sites, in the structure's order.", "The formation energy is relative to bcc Li, fcc Ag, fcc Cu and solid Br₂.", "Our list of phases has no other structure of this formula, so none was compared.", "r²SCAN binds monovalent Cu in halides too weakly against divalent Cu and the metal, by 0.3 to 0.5 eV for each Cu atom in our tests against measurement. So it makes the real CuCl, CuBr and CuI unstable, and halides with less Cu too stable.", "r²SCAN+rVV10 puts Cu's and Ag's filled d levels too high, so such a compound's gap is typically 1 to 2 eV too narrow, and can close."], "structure": {"cell": {"a": 8.37, "b": 7.067, "c": 6.75}, "sites": [["Li", "4b", 0.2483, 0.1713, 0], ["Ag", "2a", 0, 0.3295, 0.4945], ["Cu", "2a", 0, 0.679, 0.994], ["Br", "2a", 0, 0.3467, 0.0968], ["Br", "2a", 0, 0.6877, 0.6341], ["Br", "4b", 0.2339, 0.8393, 0.1293]], "relaxed_in": "r²SCAN+rVV10", "before_relaxation": {"source": "a calculated one from the Alexandria database", "space_group": "Pmn2_1", "cell": {"a": 8.526, "b": 7.225, "c": 6.87}, "sites": [["Li", "4b", 0.2494, 0.171, 0], ["Ag", "2a", 0, 0.3307, 0.4985], ["Cu", "2a", 0, 0.6736, 0.9992], ["Br", "2a", 0, 0.3446, 0.1006], ["Br", "2a", 0, 0.6862, 0.6382], ["Br", "4b", 0.2333, 0.8379, 0.1275]]}}, "values": {"formation_energy_eV_per_atom": -1.023, "energy_above_hull_meV_per_atom": 43, "cohesive_energy_eV_per_atom": 3.08, "band_gap_eV": 1.98, "gap_is_direct": true, "least_direct_gap_eV": 1.98, "density_g_per_cm3": 4.2, "volume_Å3_per_atom": 24.96, "magnetic_order": "none", "dimensions_of_bonding": 3, "is_polar": true, "nearest_neighbours_Å": {"Cu–Br": 2.43, "Li–Br": 2.5, "Ag–Br": 2.69}, "neighbours": {"Li": "4 Br (1 at 2.50 and 3 at 2.51 Å) [LiBr₄ tetrahedron, angles 107 to 114°]", "Ag": "4 Br (3 at 2.69 and 1 at 2.70 Å) [AgBr₄ tetrahedron]", "Cu": "4 Br (1 at 2.43, 2 at 2.44 and 1 at 2.45 Å) [CuBr₄ tetrahedron]", "Br1": "1 Cu at 2.45 Å, 2 Li at 2.51 Å and 1 Ag at 2.69 Å", "Br2": "1 Cu at 2.43 Å, 2 Li at 2.50 Å and 1 Ag at 2.70 Å", "Br3": "1 Cu at 2.44 Å, 2 Li at 2.51 Å and 1 Ag at 2.69 Å"}, "lowest_mixture_of_other_formulas": [{"formula": "LiBr", "space_group": "Fm-3m", "share_of_atoms": 0.5, "formation_energy_eV_per_atom": -1.736, "structure_is_from": "the Materials Project"}, {"formula": "AgBr", "space_group": "Fm-3m", "share_of_atoms": 0.25, "formation_energy_eV_per_atom": -0.436, "structure_is_from": "the Materials Project"}, {"formula": "Cu3Br4", "space_group": "P-43m", "share_of_atoms": 0.219, "formation_energy_eV_per_atom": -0.405, "structure_is_from": "OQMD"}, {"formula": "Cu", "share_of_atoms": 0.031}], "energy_above_that_mixture_meV_per_atom": 43}, "notes_on_the_results": {"notes": ["Through its 4 Br, Li shares corners with 4 Li (Li–Br–Li 112 to 115°), 4 Ag and 4 Cu. Through its 4 Br, Ag shares corners with 8 Li and 4 Cu. Through its 4 Br, Cu shares corners with 8 Li and 4 Ag.", "No moments survive from a start with parallel spins.", "The band gap is direct, at Γ."], "on_the_method": {"known_error": "On compounds with a large volume per atom in our tests, it missed measured formation enthalpies by 0.06 eV per atom and volumes by 1.7% on average. Its competing phases and elements may have used any of our builds. Put on one zero, their energies agreed within 0.13 meV per atom in nine of ten, but about one magnetic run in fifty ended in another state."}}, "run_times": {"relaxation_and_ground_state": ["The learned potential PET-MAD, first guess at the structure, which DFT may not use (16 atoms): 14 s on 4 vCPUs (AMD EPYC).", "r²SCAN+rVV10 single point, 2 runs (16 atoms): 18 s (24 k-points, spin-polarised) and 19 s (96 k-points) on 4 vCPUs (Intel Xeon).", "r²SCAN+rVV10 relaxation (16 atoms, 24 k-points, 5 steps): 16 s on 16 vCPUs (Intel Xeon).", "r²SCAN+rVV10 single point with band energies (16 atoms, 36 k-points, bands at 72 k-points): 23 s on 16 vCPUs (Intel Xeon).", "r²SCAN+rVV10 single point with band energies (16 atoms, 36 k-points, bands at 5 k-points): 14 s on 4 vCPUs (Intel Xeon).", "Together these used 15 vCPU-minutes."]}}